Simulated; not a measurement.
{"formula": "CdSnAs2", "space_group": "I-42d", "property": "the band gap in LAK, TASK, mTASK or HLE17, semilocal stand-ins for a hybrid", "method": {"name": "a meta-GGA made for gaps, starting from the crystal as relaxed in r²SCAN+rVV10", "program": "VASP 6.6.1", "settings": {"functional": "LAK"}, "run_in": "LAK", "in_general": "Each meta-GGA is self-consistent on the ground state's structure and magnetic order, without spin–orbit coupling. In our tests against measured gaps, mean errors for s–p semiconductors and wide-gap insulators were: TASK +0.1 and −0.5 eV, mTASK +0.4 and +0.5, LAK −0.2 and −2.4, HLE17 −0.3 and −1.7, and r²SCAN −0.6 and −2.5. All were low for oxides with empty d shells, and TASK averaged −0.7 in oxides and fluorides. VASP gives the levels, and our own scripts find the band edges. Any check in GPAW calls Libxc through a wrapper of our own for LAK and HLE17, and makes some of its PAW files afresh."}, "structure": {"cell": {"a": 6.115, "c": 11.967}, "sites": [["Cd", "4a", 0, 0, 0], ["Sn", "4b", 0, 0, 0.5], ["As", "8d", 0.2541, 0.25, 0.125]], "relaxed_in": "r²SCAN+rVV10", "starting_structure": "a calculated one from the Materials Project"}, "values": {"band_gap_in_LAK_in_eV": 0.35, "excess_of_the_least_direct_gap_over_the_band_gap_in_LAK_in_eV": 0}, "notes_on_the_results": {"notes": ["Band gap in LAK, by VASP, on the structure that r²SCAN+rVV10 gave: 0.35 eV, direct, at Γ.", "Band gap in r²SCAN+rVV10 itself, by our DFT code in the ground state: none, or under 0.05 eV, as the valence and conduction bands touch or nearly do. The valence bands' top is at a point near k = (0.03, 0, 0), and the conduction bands' bottom at Γ. The bands cross or nearly do, for instance at a point near k = (0.01, 0, 0). Here k is in the reciprocal axes of the conventional cell."]}, "run_times": {"this_calculation": ["VASP, LAK ground state and band-edge search (8 atoms, 5×5×5 k-mesh): 2.4 min on 16 vCPUs (AMD EPYC)."]}}